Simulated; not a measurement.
{"material": "amorphous SiO₂/largely crystalline HfO₂ with an oxide layer of 50% Dy and 50% Sn", "family": "dipole layers between amorphous silica and largely crystalline hafnia", "design": {"dopant": "Sn", "codopant": "Dy", "share": 50}, "added_cations_1e14_per_cm2": {"Dy": 3.63, "Sn": 3.63}, "method": "Learned potentials made this structure. NEP89 quenched the two films, and PET-MAD relaxed them, and then, with every mass set to 25 u, melted the middle of the stack at 5000 K, held it at 3200 K for 4.5 ps, cooled it to 1400 K in 9 ps and then to 100 K, and relaxed it. r²SCAN in our DFT code at 500 eV (PAW, Γ point, dipole correction) then relaxed it for up to 12 steps, towards 0.12 eV/Å. Atoms tagged 0 stayed where the potentials put them, and those tagged 2 moved as one body. The undoped stacks' and crystalline oxides' values were calculated beforehand in our DFT code, with the same PAW files. A threshold shift is the vacuum step of a blank, which is the same stack with a layer of HfO₂, less this stack's. The learned potential is poor for open 4f shells, so it melted Y in place of Dy, and only the DFT relaxation tells the two apart. There Dy is trivalent, with its 4f electrons held in the core, so their levels are left out of the gap.", "check_against_measurements": "This method missed its check: for six elements, differences between mean shifts were 0.32 V off, where 0.25 was allowed and predicting no change gives 0.44. That supports a large change's direction, and not its size. The other quantities are unchecked. Measured with Dy alone, in other stacks: about −0.25 V from a 1 nm cap, of which an unknown share reached the interface (Van Elshocht et al., Journal of Vacuum Science and Technology B 27, 209, 2009). No measured shift was compared for Sn.", "limits": "There is no silicon channel, gate metal or fixed charge, and the layer was put at the interface by hand. The potentials have no explicit long-range electrostatics. PET-MAD's energies favour large dipoles more than r²SCAN's do, so it probably exaggerates differences between layers. The slab's free faces can set its gap. The melt's height is fixed by an assumed volume for each oxide, which the added thickness mostly repeats.", "note": "This is one small glass. Its step scatters from glass to glass by 0.6 to 1.2 V, depending on the layer, so only the mean of many is a prediction. A state's shares are as our DFT code divides it among the atoms, and another division would give other shares.", "caution": "Some of these results are doubtful; see the notes after them.", "zero_of_the_shifts": "The blank only adds HfO₂ to HfO₂, which should shift nothing, yet its vacuum step lies 0.26 ± 0.05 V from that of the stack with no layer, for an unknown cause. So the zero of these shifts is unsure by about that much, and those from the blank were mostly more negative than the measured ones. This layer's mean shift is negative from the blank and positive from the stack with no layer, so the calculation doesn't show which way it moves a threshold.", "threshold_shift_of_all_cells_V": {"mean": -0.231, "standard_error": 0.069, "cells": 121, "mean_from_the_stack_with_no_layer": 0.03}, "r2SCAN": {"vacuum_step_hafnia_less_silica_eV": -1.328, "slab_gap_eV": 3.44, "highest_filled_state_shares": {"O": 0.95, "Si": 0.0, "Hf": 0.04, "Sn": 0.0, "Dy": 0.01}, "lowest_empty_state_shares": {"O": 0.58, "Si": 0.02, "Hf": 0.05, "Sn": 0.32, "Dy": 0.03}, "threshold_shift_V": -0.595, "largest_force_left_eV_per_angstrom": 0.088, "dopants": {"Dy": {"effective_coordination_number": 6.23, "oxygen_bond_angstrom": 2.294, "share_of_its_oxygens_on_Si": 0.1, "share_of_its_oxygens_on_Hf": 0.81}, "Sn": {"effective_coordination_number": 5.67, "oxygen_bond_angstrom": 2.065, "share_of_its_oxygens_on_Si": 0.35, "share_of_its_oxygens_on_Hf": 0.6}}, "Si_O_Si_bridges": 43, "oxygens_on_one_Si": 10, "O_O_bonds": 0}, "structure_from_the_learned_potentials": {"cell_angstrom": [10.5, 10.5, 29.0], "elements": "O O O O O Si O Si O O O O Si O Si O Si O Si O O O O Si O Si Si Si O Si O O O Si O Si Si O Si Si O O Si O O Si O Si O O O O O O O Si Si O O O O Si O O O O O O Si O O Si O O O O Hf O Hf Hf Hf Hf O O O O O O O Hf O O O O O O Hf O Hf Hf O O O O O O Hf O O O O Hf O Hf O O O Hf O Hf O O O O Hf O O O O O Hf Hf Hf O O Hf Hf O O Hf O Hf Hf Hf O O O Sn O Dy O Dy O Sn O O O Sn O O Dy O O Sn O Dy", "tags": "1110100010101001100111111110100100011111110100100011001110100000010000101121112222212122212111212212111121221121212122222211221222121111121121121111111111111111111111", "positions_angstrom": [[4.504, 1.856, 10.3], [2.368, 7.933, 10.029], [7.528, 4.665, 13.728], [7.817, 4.798, 7.993], [9.011, 3.557, 11.822], [1.522, 1.25, 6.242], [5.402, 3.393, 7.736], [4.64, 0.647, 6.373], [5.909, 10.412, 12.778], [2.52, 8.545, 5.422], [4.331, 4.422, 9.802], [1.077, 5.396, 6.723], [4.46, 0.478, 9.446], [9.558, 6.74, 7.954], [8.636, 4.002, 6.837], [9.512, 0.85, 9.18], [2.741, 7.703, 11.597], [3.071, 0.876, 6.128], [10.462, 2.067, 8.596], [6.525, 8.102, 11.677], [1.053, 2.585, 15.48], [7.666, 6.628, 9.933], [3.967, 8.671, 12.074], [7.548, 3.5, 12.585], [6.274, 3.562, 11.518], [1.014, 0.966, 15.664], [5.427, 9.276, 11.706], [1.106, 8.886, 6.139], [7.366, 2.092, 13.397], [4.436, 5.568, 5.741], [0.708, 10.421, 5.679], [0.41, 2.845, 9.947], [4.964, 9.688, 5.74], [10.241, 6.297, 6.535], [1.336, 2.779, 5.636], [7.412, 0.572, 12.849], [4.762, 3.324, 10.943], [8.575, 9.009, 10.113], [2.619, 4.802, 12.337], [9.189, 10.466, 10.497], [3.145, 6.144, 11.596], [9.737, 5.135, 9.909], [2.011, 4.146, 6.269], [10.437, 10.192, 11.514], [1.316, 8.785, 7.766], [4.153, 4.334, 8.221], [1.095, 4.476, 11.821], [5.995, 3.208, 6.212], [0.04, 7.7, 5.757], [4.352, 5.691, 7.362], [0.345, 0.599, 17.207], [1.828, 5.438, 16.264], [7.597, 3.036, 6.106], [9.241, 5.176, 5.867], [3.01, 10.272, 9.264], [10.308, 4.012, 10.918], [7.97, 7.803, 11.015], [9.753, 3.099, 7.578], [8.008, 0.697, 11.349], [5.626, 4.54, 5.347], [3.855, 8.33, 7.661], [4.02, 8.399, 6.031], [4.667, 7.1, 5.295], [5.421, 1.825, 5.608], [1.115, 1.322, 7.787], [5.397, 9.923, 10.228], [2.792, 3.655, 7.622], [5.012, 0.698, 7.958], [2.661, 8.774, 8.683], [3.067, 4.83, 5.227], [3.653, 3.57, 12.106], [8.626, 5.834, 8.923], [2.172, 8.35, 19.739], [9.037, 2.99, 19.792], [2.081, 1.984, 23.772], [5.419, 2.921, 19.734], [0.308, 9.278, 19.682], [5.571, 5.472, 20.102], [7.331, 8.382, 23.345], [2.079, 5.795, 22.25], [0.33, 8.383, 23.347], [0.331, 3.131, 23.347], [7.331, 6.908, 21.957], [9.139, 5.565, 20.15], [0.33, 9.633, 21.762], [5.617, 2.996, 16.027], [0.331, 1.66, 21.957], [5.582, 7.236, 23.771], [0.331, 4.383, 21.764], [8.638, 6.362, 14.21], [9.078, 9.676, 23.718], [8.977, 8.21, 19.933], [10.197, 7.831, 14.659], [9.239, 0.275, 19.859], [9.079, 1.984, 23.771], [7.264, 2.781, 18.046], [3.831, 8.381, 23.348], [7.329, 1.659, 21.957], [4.02, 9.251, 19.681], [5.58, 5.795, 22.249], [5.696, 5.657, 16.373], [2.0, 5.503, 20.064], [8.779, 5.602, 16.157], [0.055, 5.355, 18.055], [2.08, 7.235, 23.773], [3.634, 0.099, 18.198], [5.579, 0.546, 22.246], [9.08, 7.234, 23.772], [5.662, 0.156, 20.013], [8.958, 2.93, 16.334], [3.828, 4.381, 21.766], [0.046, 4.244, 16.159], [7.33, 9.632, 21.761], [9.085, 1.748, 18.147], [3.828, 9.631, 21.764], [0.44, 0.107, 14.463], [2.078, 9.676, 23.721], [2.08, 0.546, 22.248], [0.331, 6.909, 21.958], [9.08, 0.547, 22.246], [5.58, 1.986, 23.772], [5.58, 4.427, 23.723], [0.119, 8.02, 18.056], [4.095, 8.063, 17.835], [7.33, 3.131, 23.347], [3.83, 1.659, 21.958], [7.644, 0.187, 17.818], [3.83, 6.908, 21.961], [7.328, 4.382, 21.764], [2.077, 4.426, 23.724], [7.154, 3.964, 19.768], [9.08, 5.796, 22.248], [9.04, 6.735, 18.449], [0.011, 5.259, 14.351], [7.393, 7.963, 17.818], [2.03, 1.582, 18.418], [3.777, 4.103, 19.659], [9.08, 4.425, 23.72], [3.525, 2.842, 17.822], [7.381, 9.454, 19.52], [5.581, 9.677, 23.72], [0.319, 4.167, 19.709], [7.214, 4.157, 16.42], [3.83, 3.131, 23.348], [8.974, 7.486, 12.282], [7.316, 7.59, 14.809], [2.594, 0.617, 15.947], [3.637, 9.46, 16.356], [1.731, 0.356, 19.997], [5.461, 1.521, 17.768], [8.328, 10.118, 13.812], [2.033, 6.781, 18.098], [2.781, 5.204, 13.914], [10.213, 9.229, 13.227], [2.504, 7.964, 15.741], [5.455, 10.139, 16.118], [1.542, 7.892, 12.736], [1.469, 6.684, 14.573], [0.425, 2.874, 18.095], [3.882, 5.434, 18.133], [3.883, 4.388, 16.067], [5.724, 8.124, 19.733], [7.352, 5.306, 18.258], [5.644, 6.646, 18.213], [2.088, 2.949, 19.954], [7.449, 9.34, 15.884]]}, "structure_after_r2SCAN": {"cell_angstrom": [10.5, 10.5, 29.0], "elements": "O O O O O Si O Si O O O O Si O Si O Si O Si O O O O Si O Si Si Si O Si O O O Si O Si Si O Si Si O O Si O O Si O Si O O O O O O O Si Si O O O O Si O O O O O O Si O O Si O O O O Hf O Hf Hf Hf Hf O O O O O O O Hf O O O O O O Hf O Hf Hf O O O O O O Hf O O O O Hf O Hf O O O Hf O Hf O O O O Hf O O O O O Hf Hf Hf O O Hf Hf O O Hf O Hf Hf Hf O O O Sn O Dy O Dy O Sn O O O Sn O O Dy O O Sn O Dy", "tags": "1110100010101001100111111110100100011111110100100011001110100000010000101121112222212122212111212212111121221121212122222211221222121111121121121111111111111111111111", "positions_angstrom": [[4.433, 1.853, 10.286], [2.347, 7.902, 9.984], [7.33, 4.618, 13.687], [7.817, 4.798, 7.993], [8.939, 3.568, 11.824], [1.522, 1.25, 6.242], [5.402, 3.393, 7.736], [4.64, 0.647, 6.373], [5.828, 10.383, 12.717], [2.52, 8.545, 5.422], [4.293, 4.427, 9.798], [1.077, 5.396, 6.723], [4.41, 0.484, 9.424], [9.558, 6.74, 7.954], [8.636, 4.002, 6.837], [9.421, 0.872, 9.052], [2.664, 7.677, 11.55], [3.071, 0.876, 6.128], [10.462, 2.067, 8.596], [6.36, 8.042, 11.567], [0.754, 2.644, 15.143], [7.578, 6.606, 9.846], [3.842, 8.679, 12.076], [7.459, 3.47, 12.532], [6.232, 3.551, 11.437], [0.724, 1.03, 15.316], [5.305, 9.244, 11.67], [1.106, 8.886, 6.139], [7.262, 2.062, 13.32], [4.436, 5.568, 5.741], [0.708, 10.421, 5.679], [0.339, 2.803, 9.979], [4.964, 9.688, 5.74], [10.241, 6.297, 6.535], [1.336, 2.779, 5.636], [7.322, 0.568, 12.715], [4.708, 3.316, 10.919], [8.303, 9.064, 9.924], [2.564, 4.798, 12.252], [9.035, 10.462, 10.322], [3.13, 6.137, 11.544], [9.7, 5.14, 9.928], [2.011, 4.146, 6.269], [10.293, 10.089, 11.27], [1.316, 8.785, 7.766], [4.153, 4.334, 8.221], [1.058, 4.472, 11.742], [5.995, 3.208, 6.212], [0.04, 7.7, 5.757], [4.352, 5.691, 7.362], [-0.052, 0.639, 16.782], [1.496, 5.459, 16.023], [7.597, 3.036, 6.106], [9.241, 5.176, 5.867], [2.961, 10.283, 9.246], [10.243, 3.994, 10.918], [7.798, 7.841, 10.858], [9.753, 3.099, 7.578], [7.907, 0.737, 11.22], [5.626, 4.54, 5.347], [3.855, 8.33, 7.661], [4.02, 8.399, 6.031], [4.667, 7.1, 5.295], [5.421, 1.825, 5.608], [1.115, 1.322, 7.787], [5.308, 9.904, 10.203], [2.792, 3.655, 7.622], [5.012, 0.698, 7.958], [2.661, 8.774, 8.683], [3.067, 4.83, 5.227], [3.618, 3.574, 12.095], [8.626, 5.834, 8.923], [1.811, 8.387, 19.424], [8.684, 2.982, 19.435], [1.7, 1.984, 23.414], [5.077, 2.925, 19.374], [-0.069, 9.282, 19.341], [5.212, 5.469, 19.754], [6.95, 8.381, 22.987], [1.699, 5.795, 21.892], [-0.05, 8.382, 22.99], [-0.05, 3.131, 22.989], [6.95, 6.908, 21.599], [8.748, 5.55, 19.792], [-0.051, 9.633, 21.405], [5.294, 3.012, 15.678], [-0.049, 1.66, 21.599], [5.201, 7.236, 23.413], [-0.05, 4.383, 21.407], [8.381, 6.439, 13.998], [8.698, 9.675, 23.36], [8.602, 8.207, 19.58], [9.952, 7.85, 14.469], [8.844, 0.276, 19.511], [8.699, 1.984, 23.413], [6.919, 2.804, 17.676], [3.451, 8.381, 22.99], [6.949, 1.658, 21.599], [3.693, 9.232, 19.363], [5.199, 5.795, 21.891], [5.347, 5.678, 16.025], [1.641, 5.508, 19.726], [8.5, 5.726, 15.921], [-0.27, 5.368, 17.759], [1.7, 7.234, 23.415], [3.286, 0.096, 17.915], [5.199, 0.546, 21.889], [8.7, 7.234, 23.415], [5.303, 0.149, 19.659], [8.622, 3.005, 15.987], [3.448, 4.381, 21.408], [-0.273, 4.263, 15.882], [6.949, 9.632, 21.403], [8.712, 1.763, 17.786], [3.448, 9.631, 21.406], [0.371, 0.177, 14.027], [1.697, 9.676, 23.363], [1.699, 0.546, 21.89], [-0.05, 6.909, 21.6], [8.7, 0.546, 21.888], [5.2, 1.985, 23.414], [5.199, 4.427, 23.365], [-0.234, 8.027, 17.721], [3.752, 8.066, 17.526], [6.95, 3.13, 22.99], [3.45, 1.659, 21.6], [7.278, 0.21, 17.468], [3.449, 6.907, 21.603], [6.948, 4.382, 21.406], [1.697, 4.426, 23.366], [6.816, 3.98, 19.404], [8.7, 5.795, 21.89], [8.686, 6.73, 18.085], [-0.267, 5.28, 14.065], [7.021, 7.993, 17.46], [1.672, 1.581, 18.038], [3.426, 4.092, 19.314], [8.699, 4.424, 23.363], [3.192, 2.846, 17.486], [7.028, 9.457, 19.175], [5.2, 9.676, 23.362], [-0.033, 4.152, 19.37], [6.865, 4.191, 16.017], [3.45, 3.13, 22.991], [8.837, 7.554, 12.092], [6.972, 7.603, 14.476], [2.274, 0.699, 15.75], [3.279, 9.496, 16.091], [1.284, 0.393, 19.605], [5.121, 1.542, 17.439], [8.227, 10.098, 13.65], [1.682, 6.797, 17.834], [2.6, 5.227, 13.811], [10.063, 9.205, 13.01], [2.14, 8.033, 15.484], [5.079, 10.173, 15.808], [1.383, 7.84, 12.58], [1.192, 6.673, 14.37], [0.07, 2.884, 17.737], [3.546, 5.446, 17.807], [3.552, 4.382, 15.786], [5.385, 8.103, 19.41], [6.985, 5.331, 17.901], [5.296, 6.647, 17.875], [1.735, 2.95, 19.587], [7.044, 9.355, 15.583]]}, "notes_on_the_results": {"known_limit": "Where our DFT code holds a lanthanide's 4f shell in the core, it uses pslibrary's PAW files with an added f projector. That projector was set by agreement with VASP, so a repeat in VASP isn't wholly independent. "}, "run_times": ["melt and quench of 2 cells with the learned potential PET-MAD, 64 runs (166 atoms): 2,540 to 7,335 s each on 4 vCPUs (AMD EPYC, Intel Xeon).", "r²SCAN relaxation in our DFT code, 127 runs (166 atoms): 110 to 2,167 s each on 16 vCPUs (AMD EPYC, Intel Xeon).", "HSE06 single point in our DFT code, 3 runs (166 atoms): 571 to 743 s each on 16 vCPUs (AMD EPYC)."]}